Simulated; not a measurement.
{"formula": "YbFe2Ge2", "space_group": "I4/mmm", "property": "orbital make-up of the electronic states", "method": {"name": "r²SCAN, with Löwdin's projections of the states", "program": "our DFT code", "known_error": "In our tests on 61 crystals, our DFT code and VASP agreed within 0.05 eV on a centre and 1 point on a share nine times in ten, but another choice of orbitals often changes a share by 10 to 60% of itself, and typically moves a centre by 0.1 eV, or by 0.3 for an early metal's d and 0.7 for a metal's p."}, "notes": ["Our DFT code projects the states on free atoms' orbitals, made orthogonal by Löwdin's method, and our own script averages over energy, so counts and shares are approximate.", "A shell's centre is the mean energy of the middle 80% of its filled states, over all its element's atoms, and its marks are the means around their 10% and 90% points. Its count includes its share of the bonds, so a formally empty shell has one too.", "Energies are from the Fermi level, and states are counted down to −12 eV, or −17 for Yb 5d, Ge 4s and Ge 4p. A shell may have gaps between its marks, so its centre is a mean and needn't be a level. Weight in a distant band can pull a mark far out, and the centre too.", "Densities of states are of both spins, and are converged to about 5%, except beside narrow peaks and in dips. Those at the Fermi level are averaged over about 0.1 eV, so beside a steep edge they take in its tail.", "The rest of the states lies in shells that aren't named, such as most elements' outer s, or in no orbital, as between the atoms. Most metals' empty p shells aren't projected on, so their neighbours' counts and shares take in part of that weight.", "The d shell of Yb is wide enough to take in part of the neighbours' states, so its weight in the filled states and at the Fermi level can be too high.", "These states are calculated without spin–orbit coupling, which would split Yb 4f.", "The remaining notes are on the crystal's structure and ground state.", "r²SCAN binds trivalent Yb too weakly, by about 0.6 eV for each Yb atom beyond its usual error, and divalent YbCl₂ by 0.4, in our tests against measurement. It also puts Yb's filled 4f levels too high, which narrows the gap of a compound of divalent Yb or closes it. r²SCAN puts the magnetic metals Cr, Fe and Co too low in energy beside many of their compounds, so one that has been made can seem unstable, most of all where that element is among its competing phases.", "r²SCAN can give a metal moments that are too large, or that the real one lacks, and can choose the wrong order."], "caution": "The crystal's structure or ground state is in some doubt; see the notes after the results.", "structure": {"cell": {"a": 3.894, "c": 10.922}, "sites": [["Yb", "2a", 0, 0, 0], ["Fe", "4d", 0, 0.5, 0.25], ["Ge", "4e", 0, 0, 0.3859]], "relaxed_in": "r²SCAN", "starting_structure": "a calculated one from the Materials Project"}, "values": {"filled_shells": {"Yb 5d": {"electrons_per_atom": 2.1, "centre_eV": -4.0, "lower_mark_eV": -10.0, "upper_mark_eV": -0.5}, "Yb 4f": {"electrons_per_atom": 13.7, "centre_eV": -0.35, "lower_mark_eV": -0.5, "upper_mark_eV": -0.2}, "Fe 3d": {"electrons_per_atom": 6.7, "centre_eV": -2.71, "lower_mark_eV": -4.4, "upper_mark_eV": -0.6}, "Ge 4s": {"electrons_per_atom": 1.3, "centre_eV": -9.27, "lower_mark_eV": -10.9, "upper_mark_eV": -4.9}, "Ge 4p": {"electrons_per_atom": 3.1, "centre_eV": -3.25, "lower_mark_eV": -6.1, "upper_mark_eV": -0.9}}, "states_at_the_fermi_level_per_eV_per_atom": 0.94, "mean_states_per_eV_per_atom_in_ranges_from_the_fermi_level": {"−1.5 to 0 eV": 2.52, "−0.3 to 0 eV": 3.05, "0 to 0.3 eV": 0.57, "0 to 1.5 eV": 0.65}, "shares_at_the_fermi_level_percent": {"Fe 3d": 39, "Yb 4f": 36, "Ge 4p": 13, "Yb 5d": 8, "Ge 4s": 1, "the rest": 3}, "states_at_the_fermi_level_per_eV_per_atom_of_its_element": {"Yb 5d": 0.38, "Yb 4f": 1.71, "Fe 3d": 0.92, "Ge 4s": 0.019, "Ge 4p": 0.3}}, "ground_state": {"method": "r²SCAN", "program": "our DFT code", "energy_above_hull_meV_per_atom": 2, "magnetic_order": "ferromagnetic"}, "notes_on_the_results": {"notes": ["Within 1.5 eV of the Fermi level the density of states, per eV and atom and averaged over about 0.1 eV, is highest (10.11) at −0.35 eV. It stays above half of that from −0.47 to −0.23 eV. Within 1.5 eV of the Fermi level it is lowest (0.28) at +0.45 eV.", "The remaining notes are on the crystal's structure and ground state.", "Spin–orbit coupling takes the ground state's density of states at the Fermi level from 0.94 to 1.44 per eV per atom. So large a change may come from a sharp peak, and is then unreliable."]}, "run_times": {"this_property": ["Our DFT code, r²SCAN single point with density of states (5 atoms, 10×10×10 k-mesh, 18×18×18 k-mesh for the density of states, spin-polarised): 49 s on 16 vCPUs (AMD EPYC)."]}}